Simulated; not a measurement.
{"material": "amorphous B₂Si₂O₇ on SiGe", "family": "amorphous insulators on silicon, germanium and other cubic channels", "design": {"channel": "SiGe", "host": "B", "guest": "Si", "share": 0.5, "nitrogen": 0}, "what": "one periodic stack of amorphous B₂Si₂O₇ and SiGe(001), with two interfaces", "formula": "B26Ge44O107Si70", "method": "A stack is periodic, with two abrupt interfaces on SiGe(001), and has no native oxide, interlayer, hydrogen or fixed charge. The insulator has just enough extra anions to take the electrons of the faces' cut bonds. The channel is an unstrained, ordered cell of eight atoms, and not a random alloy. The insulator was melted and quenched between the faces by the learned potential PET-MAD, with every mass set to 25 u, under restraints that keep the channel whole, its back bonds free of anions, the anions apart and the film unpolarised. Then r²SCAN relaxed it for up to about eight steps at one k-point, with the channel's inner planes held, and lined up the two sides by the potentials at their atoms. The insulator's edges are medians over 6 cells of the glass alone, which PET-MAD quenched and r²SCAN relaxed. They are from PBE0 with 1/ε∞ of exact exchange, in one snapshot of PET-MAD's zero-point and 300 K vibrations. The channel's edges are HSE06's at r²SCAN's lattice, with the valence edge raised as spin–orbit coupling raises r²SCAN's. The code is our DFT code, but for the channel's lattice and spin–orbit shift and the glass's ε∞, which are VASP's.", "check_against_measurements": {"summary": "This method failed its check, against internal photoemission from one group on 12 channels and photoemission from seven groups on silicon. Between channels, a change in the insulator's conduction edge over the channel's valence edge was 0.68 eV off (root mean square), where 0.5 was allowed and predicting no change gives 0.70. A change of insulator was 0.69 eV off for electrons, against 0.64, and 0.87 for holes, against 0.92. Without silica, both were about twice as far off as predicting no change. Against internal photoemission, the conduction edges of insulators other than silica lay 0.5 eV too low on silicon, on average, and 0.5 eV too high on germanium. Barriers for holes were 0.7 eV too high on average, and Al₂O₃'s and HfO₂'s on silicon 0.9 to 2.3 eV too high. Nine of the alloy channels weren't compared, SiGe among them. The channel's gap, which the barrier for electrons subtracts, is unchecked, as are the density, the permittivity and the bonds.", "properties": {}}, "caveats": ["The potential feels no long-range field, and it sets where the ions near the interface end up, and so the interface's dipole. Melting eight pairs again in r²SCAN moved their mean barriers by up to 0.7 eV, and the standard errors leave that out.", "A stack has a gap if r²SCAN gives it over 0.3 eV at its one k-point. The others are averaged in, and the mean is unsound if they are the majority.", "By our own rule, a cell is partly crystallised if its cations' strongest Bragg peak is over half a perfect crystal's. Glassy ones have 0.15 to 0.4 of it, and some lie between.", "The hybrid's gaps of these glasses can miss those of real films by about 2 eV either way. Silica's is 9.9 eV against a measured 8.9 (Afanas'ev and Stesmans, 2000)."], "this_stack": {"electron_barrier_ev": 3.189, "hole_barrier_ev": 6.356, "r2scan_gap_at_one_k_point_ev": 1.02}, "mean_of_all_stacks": {"electron_barrier_ev": 4.119, "hole_barrier_ev": 5.427, "percent_with_a_gap": 90.0}, "partly_crystallised": false, "strongest_bragg_peak_of_the_cations": 0.185, "mean_atom_of_the_channel_faces": {"bonds_to_insulator_anions": 2.0, "bonds_to_insulator_cations": 0.0, "bonds_along_the_face": 0.0, "share_with_under_four_bonds": 0.062}, "largest_force_left_ev_angstrom": 0.098, "quench_ps": 13.8, "structure_from_learned_potential": {"lattice_angstrom": [[11.106, 0.0, 0.0], [0.0, 11.106, 0.0], [0.0, 0.0, 34.366]], "sites_fractional": [["Si", 0.0492, 0.9772, 0.4141], ["Ge", 0.2216, 0.2658, 0.4074], ["Si", 0.0308, 0.5204, 0.4028], ["Ge", 0.2366, 0.7211, 0.3985], ["Si", 0.5203, 0.0349, 0.4028], ["Ge", 0.7568, 0.2168, 0.4003], ["Si", 0.5414, 0.5123, 0.4068], ["Ge", 0.7298, 0.7432, 0.4057], ["Si", 0.1256, 0.39, 0.3592], ["Ge", 0.3689, 0.1361, 0.3657], ["Si", 0.1232, 0.8644, 0.3612], ["Ge", 0.3956, 0.6143, 0.3649], ["Si", 0.6349, 0.3701, 0.3649], ["Ge", 0.9085, 0.1027, 0.3658], ["Si", 0.6171, 0.882, 0.3644], ["Ge", 0.8783, 0.6272, 0.3669], ["Si", 0.0054, 0.2502, 0.3238], ["Ge", 0.248, 0.0013, 0.3243], ["Si", 0.9971, 0.746, 0.3229], ["Ge", 0.2579, 0.5071, 0.3218], ["Si", 0.5019, 0.2533, 0.3244], ["Ge", 0.754, 0.0, 0.3246], ["Si", 0.5039, 0.7523, 0.3238], ["Ge", 0.7519, 0.5016, 0.3245], ["Si", 0.1223, 0.125, 0.2828], ["Ge", 0.3778, 0.375, 0.2828], ["Si", 0.1223, 0.625, 0.2828], ["Ge", 0.3778, 0.875, 0.2828], ["Si", 0.6223, 0.125, 0.2828], ["Ge", 0.8778, 0.375, 0.2828], ["Si", 0.6223, 0.625, 0.2828], ["Ge", 0.8778, 0.875, 0.2828], ["Si", 0.0027, 0.0, 0.2424], ["Ge", 0.2472, 0.25, 0.2424], ["Si", 0.0027, 0.5, 0.2424], ["Ge", 0.2472, 0.75, 0.2424], ["Si", 0.5027, 0.0, 0.2424], ["Ge", 0.7472, 0.25, 0.2424], ["Si", 0.5027, 0.5, 0.2424], ["Ge", 0.7472, 0.75, 0.2424], ["Si", 0.1223, 0.375, 0.202], ["Ge", 0.3778, 0.125, 0.202], ["Si", 0.1223, 0.875, 0.202], ["Ge", 0.3778, 0.625, 0.202], ["Si", 0.6223, 0.375, 0.202], ["Ge", 0.8778, 0.125, 0.202], ["Si", 0.6223, 0.875, 0.202], ["Ge", 0.8778, 0.625, 0.202], ["Si", 0.0027, 0.25, 0.1616], ["Ge", 0.2472, 0.0, 0.1616], ["Si", 0.0027, 0.75, 0.1616], ["Ge", 0.2472, 0.5, 0.1616], ["Si", 0.5027, 0.25, 0.1616], ["Ge", 0.7472, 0.0, 0.1616], ["Si", 0.5027, 0.75, 0.1616], ["Ge", 0.7472, 0.5, 0.1616], ["Si", 0.1223, 0.125, 0.1212], ["Ge", 0.3778, 0.375, 0.1212], ["Si", 0.1223, 0.625, 0.1212], ["Ge", 0.3778, 0.875, 0.1212], ["Si", 0.6223, 0.125, 0.1212], ["Ge", 0.8778, 0.375, 0.1212], ["Si", 0.6223, 0.625, 0.1212], ["Ge", 0.8778, 0.875, 0.1212], ["Si", 0.0035, 0.0021, 0.0767], ["Ge", 0.2335, 0.2596, 0.0808], ["Si", 0.0074, 0.5035, 0.0802], ["Ge", 0.2502, 0.7466, 0.0786], ["Si", 0.4929, 0.0062, 0.0822], ["Ge", 0.7518, 0.2453, 0.0806], ["Si", 0.5033, 0.5001, 0.0832], ["Ge", 0.7493, 0.7549, 0.0826], ["Si", 0.1144, 0.3818, 0.0351], ["Ge", 0.3678, 0.1395, 0.0432], ["Si", 0.1295, 0.8737, 0.0368], ["Ge", 0.3916, 0.6206, 0.0403], ["Si", 0.6246, 0.3776, 0.045], ["Ge", 0.883, 0.1417, 0.0328], ["Si", 0.6141, 0.8763, 0.0458], ["Ge", 0.8942, 0.644, 0.0437], ["Si", 0.9555, 0.315, 0.9909], ["Ge", 0.248, 0.0157, 0.9989], ["Si", 0.995, 0.7641, 0.996], ["Ge", 0.2943, 0.4623, 0.0027], ["Si", 0.5371, 0.2915, 0.9899], ["Ge", 0.6933, 0.0438, 0.0085], ["Si", 0.5487, 0.7189, 0.0042], ["Ge", 0.7539, 0.5139, 0.0144], ["O", 0.2788, 0.1266, 0.8011], ["B", 0.9008, 0.9043, 0.8284], ["O", 0.3851, 0.5891, 0.7184], ["Si", 0.9779, 0.1813, 0.5513], ["B", 0.4521, 0.3165, 0.8352], ["O", 0.8872, 0.1229, 0.521], ["O", 0.9967, 0.6535, 0.6547], ["O", 0.6434, 0.7564, 0.9068], ["B", 0.9706, 0.27, 0.9091], ["O", 0.1876, 0.4647, 0.7055], ["B", 0.2667, 0.4436, 0.8313], ["O", 0.6495, 0.5255, 0.7333], ["Si", 0.2176, 0.2852, 0.6291], ["B", 0.1941, 0.0768, 0.5821], ["B", 0.6626, 0.5507, 0.8276], ["O", 0.4087, 0.1787, 0.9241], ["O", 0.5469, 0.6825, 0.6868], ["O", 0.0401, 0.6726, 0.8877], ["O", 0.8935, 0.8631, 0.9816], ["O", 0.2438, 0.752, 0.5405], ["Si", 0.1577, 0.9823, 0.9168], ["B", 0.9028, 0.7467, 0.5824], ["O", 0.8886, 0.8316, 0.5053], ["Si", 0.1248, 0.3355, 0.7103], ["O", 0.375, 0.9821, 0.9693], ["O", 0.2167, 0.6917, 0.6804], ["O", 0.0517, 0.8528, 0.7583], ["Si", 0.1487, 0.6621, 0.56], ["B", 0.3018, 0.6654, 0.8159], ["O", 0.1458, 0.0485, 0.9595], ["Si", 0.7485, 0.3326, 0.6484], ["B", 0.938, 0.3847, 0.752], ["O", 0.8571, 0.263, 0.4397], ["O", 0.4325, 0.9855, 0.4375], ["O", 0.6691, 0.4407, 0.8116], ["O", 0.4581, 0.7733, 0.8643], ["O", 0.8171, 0.4524, 0.6323], ["Si", 0.7132, 0.7738, 0.7911], ["Si", 0.6653, 0.6549, 0.7125], ["Si", 0.4017, 0.0346, 0.926], ["Si", 0.0466, 0.7075, 0.7627], ["O", 0.0416, 0.3029, 0.5338], ["O", 0.5609, 0.2909, 0.5423], ["Si", 0.5971, 0.8651, 0.9343], ["O", 0.0707, 0.0613, 0.7719], ["Si", 0.1262, 0.7158, 0.6454], ["O", 0.0076, 0.7336, 0.5543], ["O", 0.1727, 0.6533, 0.6058], ["Si", 0.0724, 0.417, 0.5612], ["O", 0.6298, 0.6201, 0.4202], ["O", 0.571, 0.3326, 0.9452], ["O", 0.3162, 0.3104, 0.4468], ["B", 0.6637, 0.4057, 0.7247], ["O", 0.8657, 0.0117, 0.8449], ["Si", 0.4696, 0.3049, 0.9115], ["O", 0.5976, 0.8464, 0.8066], ["B", 0.5863, 0.241, 0.5066], ["O", 0.4055, 0.9663, 0.8199], ["O", 0.2556, 0.9735, 0.572], ["Si", 0.963, 0.9104, 0.6395], ["O", 0.5031, 0.3105, 0.7995], ["O", 0.9461, 0.4799, 0.57], ["O", 0.988, 0.4306, 0.4378], ["O", 0.291, 0.9934, 0.8986], ["O", 0.7737, 0.8033, 0.4495], ["B", 0.9733, 0.306, 0.4364], ["O", 0.515, 0.8002, 0.9667], ["O", 0.1851, 0.0069, 0.4334], ["O", 0.482, 0.4415, 0.5951], ["O", 0.5935, 0.5672, 0.8606], ["O", 0.9516, 0.6671, 0.7297], ["O", 0.0727, 0.2316, 0.431], ["O", 0.7125, 0.9342, 0.9563], ["Si", 0.8201, 0.5124, 0.5896], ["B", 0.0816, 0.3388, 0.8466], ["O", 0.6507, 0.6205, 0.9907], ["Si", 0.241, 0.5955, 0.7154], ["O", 0.7781, 0.9994, 0.4769], ["O", 0.1442, 0.2639, 0.6698], ["O", 0.907, 0.4069, 0.7852], ["B", 0.4333, 0.336, 0.4567], ["O", 0.8875, 0.9477, 0.9177], ["B", 0.369, 0.5239, 0.929], ["O", 0.8458, 0.4105, 0.9853], ["O", 0.0808, 0.2405, 0.8226], ["O", 0.6525, 0.2917, 0.615], ["O", 0.1288, 0.6171, 0.4191], ["O", 0.5776, 0.1472, 0.9925], ["O", 0.68, 0.3673, 0.6875], ["Si", 0.2271, 0.8966, 0.533], ["O", 0.2402, 0.1545, 0.6091], ["O", 0.5277, 0.9728, 0.9127], ["O", 0.3244, 0.5447, 0.8186], ["O", 0.8844, 0.1843, 0.8998], ["O", 0.0329, 0.6878, 0.9571], ["O", 0.902, 0.853, 0.6782], ["O", 0.2865, 0.5444, 0.9579], ["B", 0.611, 0.3587, 0.7893], ["O", 0.3924, 0.328, 0.9951], ["O", 0.8228, 0.6601, 0.5887], ["O", 0.1487, 0.5287, 0.5416], ["O", 0.1692, 0.267, 0.7492], ["B", 0.8473, 0.8933, 0.4681], ["O", 0.3098, 0.9475, 0.4987], ["O", 0.8994, 0.8553, 0.5999], ["O", 0.07, 0.0522, 0.8871], ["O", 0.4462, 0.6133, 0.918], ["O", 0.6974, 0.7557, 0.7446], ["Si", 0.9044, 0.708, 0.6872], ["O", 0.8328, 0.8511, 0.8005], ["Si", 0.0671, 0.722, 0.8436], ["O", 0.3419, 0.3532, 0.639], ["O", 0.6311, 0.122, 0.416], ["O", 0.4273, 0.5465, 0.6513], ["B", 0.1191, 0.9476, 0.7703], ["O", 0.3722, 0.4124, 0.9126], ["O", 0.1411, 0.3708, 0.5998], ["B", 0.784, 0.0977, 0.4992], ["B", 0.068, 0.7331, 0.9212], ["B", 0.8368, 0.9135, 0.951], ["B", 0.9022, 0.1611, 0.6287], ["O", 0.1775, 0.6467, 0.7541], ["B", 0.3068, 0.0072, 0.801], ["Si", 0.9246, 0.0516, 0.8859], ["O", 0.0259, 0.3389, 0.8821], ["O", 0.2893, 0.7935, 0.4415], ["Si", 0.1493, 0.1782, 0.7864], ["O", 0.8392, 0.2202, 0.6565], ["O", 0.008, 0.6589, 0.8054], ["Si", 0.3027, 0.9346, 0.4518], ["O", 0.2106, 0.7225, 0.8361], ["O", 0.9789, 0.3599, 0.7169], ["O", 0.957, 0.0534, 0.6375], ["O", 0.7035, 0.4664, 0.5658], ["O", 0.6865, 0.1748, 0.501], ["O", 0.1455, 0.4414, 0.8373], ["Si", 0.4609, 0.8317, 0.821], ["O", 0.0879, 0.094, 0.5631], ["O", 0.3865, 0.7322, 0.7962], ["O", 0.5007, 0.2575, 0.4779], ["O", 0.1284, 0.84, 0.9206], ["O", 0.2354, 0.9263, 0.7813], ["O", 0.9569, 0.9226, 0.4441], ["O", 0.0072, 0.8567, 0.8422], ["O", 0.1016, 0.8592, 0.6383], ["O", 0.9099, 0.2123, 0.5923], ["O", 0.6536, 0.3239, 0.7535], ["Si", 0.5991, 0.3704, 0.579], ["B", 0.4525, 0.6046, 0.6852], ["Si", 0.5368, 0.6728, 0.8867], ["O", 0.7249, 0.6453, 0.8124], ["B", 0.4171, 0.4463, 0.6288], ["O", 0.7739, 0.6521, 0.6812], ["O", 0.0023, 0.2852, 0.9476], ["O", 0.0889, 0.9024, 0.517], ["B", 0.9928, 0.8316, 0.5221], ["O", 0.4852, 0.4429, 0.4442], ["O", 0.3315, 0.3417, 0.8384], ["O", 0.5202, 0.2926, 0.8677]]}, "structure_after_r2scan": {"lattice_angstrom": [[11.106, 0.0, 0.0], [0.0, 11.106, 0.0], [0.0, 0.0, 34.366]], "sites_fractional": [["Si", 0.0387, 0.9728, 0.4116], ["Ge", 0.2148, 0.2628, 0.4063], ["Si", 0.0257, 0.5176, 0.4012], ["Ge", 0.2319, 0.7163, 0.3976], ["Si", 0.5118, 0.0331, 0.4016], ["Ge", 0.751, 0.2147, 0.399], ["Si", 0.5343, 0.509, 0.4041], ["Ge", 0.7211, 0.738, 0.4034], ["Si", 0.1218, 0.3876, 0.3584], ["Ge", 0.3621, 0.1354, 0.3649], ["Si", 0.12, 0.859, 0.3608], ["Ge", 0.391, 0.6136, 0.3639], ["Si", 0.6322, 0.367, 0.3641], ["Ge", 0.9045, 0.1015, 0.3657], ["Si", 0.6115, 0.8799, 0.3641], ["Ge", 0.8741, 0.627, 0.3666], ["Si", 0.0023, 0.2472, 0.3232], ["Ge", 0.245, 0.9978, 0.3238], ["Si", 0.9943, 0.7434, 0.3221], ["Ge", 0.2549, 0.5043, 0.3212], ["Si", 0.4983, 0.2516, 0.324], ["Ge", 0.7512, 0.9967, 0.3244], ["Si", 0.5009, 0.7507, 0.323], ["Ge", 0.7498, 0.4995, 0.3239], ["Si", 0.1223, 0.125, 0.2828], ["Ge", 0.3778, 0.375, 0.2828], ["Si", 0.1223, 0.625, 0.2828], ["Ge", 0.3778, 0.875, 0.2828], ["Si", 0.6223, 0.125, 0.2828], ["Ge", 0.8778, 0.375, 0.2828], ["Si", 0.6223, 0.625, 0.2828], ["Ge", 0.8778, 0.875, 0.2828], ["Si", 0.0027, 0.0, 0.2424], ["Ge", 0.2472, 0.25, 0.2424], ["Si", 0.0027, 0.5, 0.2424], ["Ge", 0.2472, 0.75, 0.2424], ["Si", 0.5027, 0.0, 0.2424], ["Ge", 0.7472, 0.25, 0.2424], ["Si", 0.5027, 0.5, 0.2424], ["Ge", 0.7472, 0.75, 0.2424], ["Si", 0.1223, 0.375, 0.202], ["Ge", 0.3778, 0.125, 0.202], ["Si", 0.1223, 0.875, 0.202], ["Ge", 0.3778, 0.625, 0.202], ["Si", 0.6223, 0.375, 0.202], ["Ge", 0.8778, 0.125, 0.202], ["Si", 0.6223, 0.875, 0.202], ["Ge", 0.8778, 0.625, 0.202], ["Si", 0.0027, 0.25, 0.1616], ["Ge", 0.2472, 0.0, 0.1616], ["Si", 0.0027, 0.75, 0.1616], ["Ge", 0.2472, 0.5, 0.1616], ["Si", 0.5027, 0.25, 0.1616], ["Ge", 0.7472, 0.0, 0.1616], ["Si", 0.5027, 0.75, 0.1616], ["Ge", 0.7472, 0.5, 0.1616], ["Si", 0.1223, 0.125, 0.1212], ["Ge", 0.3778, 0.375, 0.1212], ["Si", 0.1223, 0.625, 0.1212], ["Ge", 0.3778, 0.875, 0.1212], ["Si", 0.6223, 0.125, 0.1212], ["Ge", 0.8778, 0.375, 0.1212], ["Si", 0.6223, 0.625, 0.1212], ["Ge", 0.8778, 0.875, 0.1212], ["Si", 0.003, 0.001, 0.0772], ["Ge", 0.2382, 0.2541, 0.0795], ["Si", 0.004, 0.5042, 0.0806], ["Ge", 0.2489, 0.7486, 0.0796], ["Si", 0.4897, 0.0052, 0.0809], ["Ge", 0.7505, 0.2462, 0.0811], ["Si", 0.5013, 0.5008, 0.0832], ["Ge", 0.7497, 0.753, 0.0829], ["Si", 0.1097, 0.3797, 0.0363], ["Ge", 0.3749, 0.1418, 0.0384], ["Si", 0.1244, 0.8681, 0.0367], ["Ge", 0.3858, 0.6235, 0.0408], ["Si", 0.6161, 0.3699, 0.0455], ["Ge", 0.8845, 0.1389, 0.0338], ["Si", 0.6128, 0.8694, 0.0458], ["Ge", 0.8863, 0.6377, 0.0422], ["Si", 0.9523, 0.3101, 0.992], ["Ge", 0.2414, 0.0098, 0.9993], ["Si", 0.9873, 0.7614, 0.9955], ["Ge", 0.2786, 0.4726, 0.0038], ["Si", 0.5095, 0.268, 0.9969], ["Ge", 0.7002, 0.0375, 0.0134], ["Si", 0.5447, 0.7131, 0.0043], ["Ge", 0.7456, 0.5034, 0.0142], ["O", 0.2573, 0.1252, 0.7965], ["B", 0.8824, 0.9001, 0.8277], ["O", 0.3491, 0.5525, 0.7112], ["Si", 0.9623, 0.1768, 0.5443], ["B", 0.4431, 0.3057, 0.8403], ["O", 0.8836, 0.1105, 0.5125], ["O", 0.9683, 0.6554, 0.6524], ["O", 0.6202, 0.7426, 0.9028], ["B", 0.971, 0.2618, 0.9099], ["O", 0.1337, 0.4606, 0.7016], ["B", 0.2572, 0.4385, 0.8302], ["O", 0.6363, 0.5178, 0.7284], ["Si", 0.188, 0.2871, 0.6249], ["B", 0.1807, 0.08, 0.578], ["B", 0.6308, 0.5496, 0.8249], ["O", 0.3881, 0.1655, 0.9273], ["O", 0.5107, 0.6759, 0.6917], ["O", 0.0231, 0.6633, 0.8856], ["O", 0.8946, 0.8682, 0.9811], ["O", 0.2247, 0.7491, 0.5399], ["Si", 0.1494, 0.9715, 0.9157], ["B", 0.8815, 0.7471, 0.579], ["O", 0.8699, 0.8392, 0.5043], ["Si", 0.0903, 0.3237, 0.7059], ["O", 0.3648, 0.9645, 0.9695], ["O", 0.1926, 0.6821, 0.6765], ["O", 0.0302, 0.8471, 0.7565], ["Si", 0.1251, 0.6602, 0.5574], ["B", 0.2833, 0.6596, 0.8128], ["O", 0.1376, 0.0348, 0.9584], ["Si", 0.7212, 0.3309, 0.6437], ["B", 0.9001, 0.3609, 0.7462], ["O", 0.8491, 0.2601, 0.4395], ["O", 0.4241, 0.9842, 0.4368], ["O", 0.6363, 0.4476, 0.8041], ["O", 0.4325, 0.7693, 0.8615], ["O", 0.7889, 0.453, 0.6288], ["Si", 0.6906, 0.7718, 0.7912], ["Si", 0.6402, 0.6525, 0.7115], ["Si", 0.3916, 0.0207, 0.927], ["Si", 0.0228, 0.7017, 0.76], ["O", 0.018, 0.3035, 0.528], ["O", 0.5444, 0.2906, 0.5372], ["Si", 0.5869, 0.8502, 0.9328], ["O", 0.0476, 0.0562, 0.7692], ["Si", 0.0998, 0.7127, 0.6426], ["O", 0.9867, 0.7336, 0.5518], ["O", 0.1441, 0.6477, 0.6033], ["Si", 0.0404, 0.4154, 0.5569], ["O", 0.6238, 0.6143, 0.4189], ["O", 0.5517, 0.3106, 0.9516], ["O", 0.309, 0.298, 0.4472], ["B", 0.6383, 0.3972, 0.7214], ["O", 0.855, 0.009, 0.8443], ["Si", 0.4527, 0.293, 0.9176], ["O", 0.5741, 0.8464, 0.8047], ["B", 0.5796, 0.2387, 0.5025], ["O", 0.3819, 0.9645, 0.8174], ["O", 0.239, 0.9736, 0.5698], ["Si", 0.9422, 0.9111, 0.6359], ["O", 0.4957, 0.2853, 0.8051], ["O", 0.9107, 0.4727, 0.5647], ["O", 0.9789, 0.4282, 0.4359], ["O", 0.2839, 0.9796, 0.8982], ["O", 0.7675, 0.7943, 0.4478], ["B", 0.9654, 0.3034, 0.435], ["O", 0.5059, 0.7857, 0.9655], ["O", 0.1743, 0.0034, 0.4321], ["O", 0.4386, 0.4271, 0.5881], ["O", 0.5575, 0.5583, 0.8567], ["O", 0.9247, 0.6689, 0.7268], ["O", 0.0645, 0.2288, 0.4297], ["O", 0.7067, 0.9044, 0.9541], ["Si", 0.7898, 0.5141, 0.586], ["B", 0.074, 0.3295, 0.8455], ["O", 0.6445, 0.6135, 0.9905], ["Si", 0.2077, 0.582, 0.7108], ["O", 0.7595, 0.9968, 0.4708], ["O", 0.1178, 0.2554, 0.6655], ["O", 0.8664, 0.3926, 0.7782], ["B", 0.4259, 0.332, 0.4531], ["O", 0.8777, 0.9436, 0.9164], ["B", 0.3465, 0.5177, 0.9296], ["O", 0.8428, 0.4045, 0.9851], ["O", 0.06, 0.2368, 0.8195], ["O", 0.6183, 0.2983, 0.612], ["O", 0.1256, 0.611, 0.4184], ["O", 0.596, 0.1347, 0.9928], ["O", 0.6636, 0.3528, 0.6854], ["Si", 0.2128, 0.8939, 0.5309], ["O", 0.2256, 0.1603, 0.6046], ["O", 0.5188, 0.9628, 0.9131], ["O", 0.3104, 0.5398, 0.8154], ["O", 0.8828, 0.1801, 0.8994], ["O", 0.0166, 0.6851, 0.9553], ["O", 0.8799, 0.8579, 0.6752], ["O", 0.2629, 0.5451, 0.9573], ["B", 0.5813, 0.3516, 0.7874], ["O", 0.3797, 0.3521, 0.9953], ["O", 0.8014, 0.6608, 0.5854], ["O", 0.1195, 0.5274, 0.539], ["O", 0.1422, 0.2613, 0.7449], ["B", 0.8337, 0.8913, 0.4644], ["O", 0.297, 0.944, 0.4972], ["O", 0.8782, 0.8552, 0.5967], ["O", 0.0635, 0.0424, 0.8852], ["O", 0.4174, 0.6083, 0.9152], ["O", 0.6751, 0.748, 0.7449], ["Si", 0.8766, 0.7133, 0.6846], ["O", 0.8099, 0.8492, 0.8003], ["Si", 0.0468, 0.7126, 0.8414], ["O", 0.3015, 0.3693, 0.6376], ["O", 0.6236, 0.1203, 0.414], ["O", 0.4408, 0.5304, 0.6477], ["B", 0.097, 0.9429, 0.768], ["O", 0.3579, 0.4029, 0.9164], ["O", 0.1028, 0.3664, 0.5965], ["B", 0.7738, 0.0929, 0.4937], ["B", 0.0531, 0.7257, 0.9192], ["B", 0.8295, 0.9037, 0.9496], ["B", 0.877, 0.1564, 0.6209], ["O", 0.1527, 0.6394, 0.7499], ["B", 0.2851, 0.0056, 0.7977], ["Si", 0.918, 0.0463, 0.8852], ["O", 0.0323, 0.327, 0.8827], ["O", 0.2826, 0.7905, 0.4407], ["Si", 0.126, 0.174, 0.7829], ["O", 0.8117, 0.2167, 0.6478], ["O", 0.9864, 0.651, 0.8027], ["Si", 0.2935, 0.9323, 0.4499], ["O", 0.1896, 0.713, 0.8325], ["O", 0.9426, 0.3286, 0.7121], ["O", 0.9372, 0.0536, 0.6323], ["O", 0.6666, 0.4766, 0.5643], ["O", 0.6819, 0.1729, 0.5018], ["O", 0.1352, 0.4319, 0.8341], ["Si", 0.4374, 0.8298, 0.8188], ["O", 0.0767, 0.0995, 0.5583], ["O", 0.3652, 0.7301, 0.7931], ["O", 0.505, 0.2563, 0.4716], ["O", 0.117, 0.8294, 0.9168], ["O", 0.2135, 0.9233, 0.7786], ["O", 0.9465, 0.9201, 0.4426], ["O", 0.9876, 0.8472, 0.8402], ["O", 0.0799, 0.8569, 0.636], ["O", 0.8833, 0.2007, 0.5839], ["O", 0.6088, 0.3185, 0.7498], ["Si", 0.5674, 0.3721, 0.5744], ["B", 0.4315, 0.5853, 0.6833], ["Si", 0.5079, 0.6658, 0.8841], ["O", 0.6999, 0.6462, 0.8142], ["B", 0.3926, 0.4416, 0.6247], ["O", 0.743, 0.6642, 0.6782], ["O", 0.9997, 0.2781, 0.9484], ["O", 0.0745, 0.9005, 0.5152], ["B", 0.9752, 0.8352, 0.5197], ["O", 0.4674, 0.4421, 0.4403], ["O", 0.3249, 0.3423, 0.8408], ["O", 0.5054, 0.2818, 0.8735]]}, "definitions": "The barrier for holes is the channel's valence edge less the insulator's, and that for electrons is the insulator's conduction edge less the channel's. By our own rule, the glass's valence edge passes over one filled level for every 20 anions, which in oxides usually puts it 0.2 to 0.7 eV under the highest, and with nitrogen can put it further. Its conduction edge passes over up to as many empty levels that are spread over fewer than ten atoms.", "run_times": ["r²SCAN and HSE06 on the channel's crystal in our DFT code (8 atoms): 40 s on 16 vCPUs (AMD EPYC).", "melt, quench and vibrations of the glass with PET-MAD, 6 runs (121 atoms): 1,122 to 1,188 s each on 4 vCPUs (Intel Xeon).", "r²SCAN relaxation of the glass in our DFT code, 6 runs (121 atoms): 136 to 361 s each on 16 vCPUs (AMD EPYC, Intel Xeon).", "levels of the glass in our DFT code, once with HSE06 and twice with dielectric-dependent PBE0, 6 runs (121 atoms): 180 to 384 s each on 16 vCPUs (AMD EPYC, Intel Xeon).", "melt and quench of the insulator on the channel with PET-MAD, 10 runs (247 atoms): 1,205 to 1,570 s each on 16 vCPUs (AMD EPYC, Intel Xeon).", "r²SCAN relaxation of the stack in our DFT code, 10 runs (247 atoms): 220 to 600 s each on 16 vCPUs (AMD EPYC, Intel Xeon)."]}